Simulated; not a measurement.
{"property": "adsorption energy", "adsorbate": "InCl3", "adsorbate_name": "indium trichloride", "adsorbate_formula": "Cl3In", "surface": "bare Rh(111)", "series": ["Adsorption of the compounds MCl3 on bare Rh(111), changing the central atom M", "Adsorption of InCl3 on the close-packed faces of bare metals, changing the metal"], "definition": "The energy of the slab with one adsorbate, less those of the relaxed clean slab and the free adsorbate, so that a negative one means binding. It has no zero-point, thermal or spin–orbit term.", "method": "Plane-wave PAW DFT, with a dipole correction and Gaussian smearing of 0.2 eV, extrapolated to none. r²SCAN+rVV10 relaxed the slabs at a cutoff of 570 eV with a shifted 2×2 mesh, and their energies are single points with a Γ-centred 3×3 mesh. rev-vdW-DF2 and vdW-DF2 each relaxed the lowest structure and its references again, with no search of its own (so a looser form may be lower in it) and with the slab scaled to its own lattice, at 510 eV (570 for vdW-DF2). The free adsorbate is in a box, at Γ with 0.01 eV of smearing. The DFT code's cutoffs are the middle of a smooth edge, and its single points have its search for lower electronic states. The slab's runs have no spin, though r²SCAN+rVV10 would lower the clean one's free energy at this smearing by 0.10 eV by making it magnetic, which is probably an artefact.", "slab": "The slab was cut from the bulk crystal, with 4 atomic layers. The lowest 2 are held at the bulk's places. Its cell has 64 Rh, and one adsorbate on one side, which is 1.01 per nm².", "search": "The learned potential PET-MAD with D3 and another learned potential proposed poses from 208 starts and 48 further moves. DFT took a few steps in 20 trials, and went on to relax 4. The search was for the whole molecule, and didn't look for its reactions, whose products may lie much lower. Starts were put in contact, so a barrier may lie between the gas and a structure here.", "known_errors": "Against 16 measured energies of NH₃ and small organic molecules on Cu, Ag, Au and Pt, r²SCAN+rVV10 failed our check. It missed them by 0.22 eV on average (31% of their mean), always binding too strongly, and changes between like cases by 0.22 eV (42%). The other methods' errors in the energies were 11% in rev-vdW-DF2, 34% in vdW-DF2 and 55% in RPBE (4 cases). None of those adsorbates had Cl or In. Against the RPA on its own structures, on Cu, Ru, Mo and TiN, r²SCAN+rVV10 bound molecules more strongly by 0.42 eV on average (44%, in 38 cases), and atoms and radicals by 0.45 eV (12%, in 17). rev-vdW-DF2 did so by 21% and 13%. In 70 random cases, two searches that were at least as thorough as this one differed by over 0.05 eV in five (by up to 1.2 eV, or about 50%), and in a sixth only one of them found a minimum with the molecule whole. So a lower structure is missed in a few per cent or more. In 25 cases, 1.3 to 2 times the area moved the energy by 0.02 eV on average (1%), and 0.19 at most. On ten metallic faces two more held layers moved CO's and O's energies by 0.06 eV on average (2%), and by 0.13 at most.", "notes": ["The energies count from a single molecule, but its vapour can be largely dimers or larger clusters, from which it would bind less strongly."], "adsorption_energy_eV": {"r²SCAN+rVV10": -3.03, "rev-vdW-DF2": null, "vdW-DF2": null}, "why_null": {"rev-vdW-DF2": "It didn't keep this form in that functional. It is split into In (bonded to the surface's Rh) and 3 × Cl (bonded to the surface's Rh). Within the adsorbate 3 In–Cl bonds opened.", "vdW-DF2": "It didn't keep this form in that functional. It is split into In (bonded to the surface's Rh) and 3 × Cl (bonded to the surface's Rh). Within the adsorbate 3 In–Cl bonds opened."}, "lower_product_from_another_start": {"about": "So in r²SCAN+rVV10 the whole adsorbate is at best metastable. The barrier to this wasn't calculated and may be high, and other products may lie lower.", "binding": "It is split into ClIn (bonded to the surface's Rh) and 2 × Cl (bonded to the surface's Rh). Within the adsorbate 2 In–Cl bonds opened.", "energy_from_the_same_zero_eV": {"r²SCAN+rVV10": -4.11, "rev-vdW-DF2": -3.73, "vdW-DF2": -2.67}}, "log10_of_the_desorption_rate_per_s": {"about": "Only an estimate, which takes the binding energy for the barrier. Its prefactor of 1e16 per second is assumed, and could be off by two or three powers of ten. Each 0.1 eV of error in the energy is about another, and r²SCAN+rVV10 mostly binds too strongly, so the true rate is probably higher. A reaction may come first.", "150 °C": {"r²SCAN+rVV10": -20}, "300 °C": {"r²SCAN+rVV10": -11}}, "in_r²SCAN+rVV10": {"geometry": {"about": "A bond here is a distance within 0.4 Å of the sum of two covalent radii, or 0.3 Å with H.", "binding": "Its In is bonded to 3 Rh of the surface; 3 of its Cl are each bonded to 1 Rh of the surface.", "bonds_to_the_surface": {"adsorbate In (which had bonds to 3 Cl) to surface Rh": {"ang": [2.7, 2.7, 2.7], "bond_index_ICOBI": [0.29, 0.29, 0.29]}, "adsorbate Cl (which had bonds to 1 In) to surface Rh": {"ang": [2.44, 2.44, 2.44], "bond_index_ICOBI": [0.32, 0.32, 0.32]}}, "height_of_its_lowest_In_over_the_outermost_Rh_ang": 2.1, "its_most_changed_bonds_free_and_adsorbed_ang": {"In–Cl": [[2.298, 2.659], [2.298, 2.658], [2.298, 2.657]]}, "angles_free_and_adsorbed_deg": {"at its bonded In": [[120.0, 120.0, 120.0], [116.8, 117.6, 117.8]]}, "largest_move_in_the_slab_but_for_H_ang": {"Rh": 0.16}, "shortest_distance_to_its_periodic_images_ang": 6.16}, "parts_of_the_energy_eV": {"straining_the_slab": 0.37, "straining_the_adsorbate": 1.89, "between_its_periodic_images_without_the_slab": 0.0, "joining_the_two_in_those_shapes": -5.29}, "rVV10's_term_within_the_whole_eV": -0.69, "bader_charges_e": {"net_on_the_adsorbate's_atoms": -0.42, "at_its_closest_bonds_before_and_after": {"adsorbate In (which had bonds to 3 Cl)": [1.62, 1.15], "adsorbate Cl (which had bonds to 1 In)": [-0.54, -0.52], "surface Rh": [-0.06, -0.11]}}, "dipole_of_the_free_adsorbate_debye": 0.0, "work_function_clean_and_covered_eV": [5.23, 5.28], "d_band_centre_of_the_clean_site_from_the_fermi_level_eV": {"Rh": -1.91}, "vibrations": {"about": "Harmonic and unscaled. The slab is fixed but for atoms bonded to the adsorbate (unless 6.5 or more times as heavy as their partner), so some modes are partly the slab's. The zero-point change is with all of it fixed. The adsorbed list has only modes with over 12% of their kinetic energy on the adsorbate, so it may lack the In–Rh stretching against the surface, in which mostly the slab's lighter atom moves. Modes against the surface are rough, and those under 100 cm⁻¹ aren't listed.", "free_per_cm": [392, 392, 344], "adsorbed_per_cm": [230, 230, 227, 222, 192, 139, 138, 129, 120, 119, 108], "change_of_zero_point_energy_on_adsorption_eV": 0.0}, "other_relaxed_structures": [{"binding": "Its In is bonded to 1 Rh of the surface; 3 of its Cl are each bonded to 1 Rh of the surface.", "closest_bonds": ["adsorbate In (which had bonds to 3 Cl) to surface Rh, 2.49 Å", "adsorbate Cl (which had bonds to 1 In) to surface Rh, 2.46 Å"], "energy_from_the_same_zero_eV": -2.92}], "structure": {"about": "In Å, from the slab's nearest atom, with z along the outward normal.", "cell_ang": [[10.714, 0.0, 0.0], [-5.357, 9.279, 0.0], [0.0, 0.0, 27.0]], "adsorbate": ["In 2.66 1.54 1.96", "Cl 4.94 0.23 2.39", "Cl 2.65 4.16 2.39", "Cl 0.39 0.24 2.39"], "nearest_atoms_of_the_slab": ["Rh 0.00 0.00 0.00", "Rh 2.67 4.62 0.00", "Rh 5.33 0.00 -0.01", "Rh 4.05 2.34 -0.21", "Rh 2.67 -0.06 -0.21", "Rh 1.27 2.34 -0.22", "Rh -1.37 2.33 -0.16", "Rh -0.03 4.64 -0.16", "Rh 6.70 2.33 -0.16", "Rh 4.00 -2.34 -0.16", "Rh 5.37 4.64 -0.16", "Rh 1.33 -2.35 -0.16"]}}, "orbital_levels_from_the_vacuum_eV": {"about": "An empty level within 1.2 eV of the vacuum is left out.", "r²SCAN+rVV10": {"free_adsorbate": {"highest_filled": -8.33, "lowest_empty": -3.54}}}, "runs_below": "They are those on the slab with its adsorbate, and any that ran out of memory. The references' had like inputs, and are left out with their warnings. The first steps were stopped after six on purpose, which the DFT code can call a failure.", "run_times": ["relaxations with a learned potential, and not DFT (68 atoms): 23 s on one shared H100.", "search for poses with the learned potential PET-MAD-S 1.6.0 and D3 (68 atoms): 761 s on 16 vCPUs (AMD EPYC).", "r²SCAN+rVV10 first steps from several poses in the DFT code, 6 runs (68 atoms): 455 to 1,025 s each on 8 vCPUs (AMD EPYC, Intel Xeon).", "r²SCAN+rVV10 relaxation, 4 runs (68 atoms): 91 to 593 s each on 8 vCPUs (AMD EPYC, Intel Xeon).", "r²SCAN+rVV10 forces at displaced structures, for vibrations, in the DFT code (68 atoms): 6,427 s on 8 vCPUs (Intel Xeon).", "r²SCAN+rVV10 single point, 3 runs (68 atoms): 241 to 813 s each on 8 vCPUs (AMD EPYC).", "rev-vdW-DF2 relaxation, 2 runs (68 atoms): 274 to 590 s each on 8 vCPUs (Intel Xeon).", "rev-vdW-DF2 single point, 2 runs (68 atoms): 68 to 236 s each on 8 vCPUs (AMD EPYC, Intel Xeon).", "vdW-DF2 relaxation, 2 runs (68 atoms): 240 to 879 s each on 8 vCPUs (Intel Xeon).", "vdW-DF2 single point, 2 runs (68 atoms): 115 to 284 s each on 8 vCPUs (Intel Xeon)."]}